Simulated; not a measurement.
{"formula": "Tl2PuBr6", "space_group": "P-31m", "property": "electric field gradients and quadrupole couplings", "method": {"name": "r²SCAN+rVV10", "program": "dft", "known_error": "In our tests on 74 crystals, none a known magnet or with a U, 83 quadrupole couplings lay typically 10% from the measured ones, but small ones can be far off, and in four salts with nearly degenerate d orbitals Fe's Mössbauer splittings were mostly 1.6 to 3 times too large."}, "notes": ["The gradients are for atoms at rest. Vzz is the tensor's principal value of largest size. A coupling is the size of eQVzz/h, for the isotope's tabulated quadrupole moment Q (Stone, IAEA, INDC(NDS)-0833, 2021).", "Spin–orbit coupling is left out, which can move the gradients at and beside Tl and Pu. In our tests it moved some heavy elements' by next to nothing, and Bi's in Bi₂Se₃ by over half.", "We haven't compared a gradient at Tl with measurement, so the known error doesn't cover it.", "The gradients are those of the magnetic state, whose order, uneven filling of the orbitals or slight distortion can give a site a gradient or an asymmetry that the structure's symmetry forbids. Where it makes a site's atoms differ, the largest is given. An NQR line leaves out the hyperfine field of that order, which would split it.", "The remaining notes are on the crystal's structure and ground state.", "A partly filled 5f shell has several states in r²SCAN, and a calculation can end in one that is up to 0.1 eV per atom above the lowest, with another gap and another ranking of the magnetic orders.", "r²SCAN puts the filled 5f levels of plutonium too high and the empty ones too low, so the real gap may be much wider than r²SCAN's, as it was by 1.5 to 2 eV in our tests of three dioxides.", "r²SCAN+rVV10 can choose the wrong magnetic order, or give one to a crystal that really has none."], "caution": "The crystal's structure or ground state is in some doubt; see the notes after the results.", "structure": {"cell": {"a": 7.903, "c": 6.373}, "sites": [["Tl", "2c", "1/3", "2/3", 0], ["Pu", "1a", 0, 0, 0], ["Br", "6k", 0.2842, 0, 0.2534]], "relaxed_in": "r²SCAN+rVV10", "starting_structure": "a calculated one, made by putting other elements into a structure from the Materials Project or the Crystallography Open Database and relaxing it with the learned potential PET-OMat"}, "values": {"sites": {"Tl": {"Vzz_1e21_V_per_m2": 4.68, "asymmetry": 0.0}, "Pu": {"Vzz_1e21_V_per_m2": null}, "Br": {"Vzz_1e21_V_per_m2": 9.49, "asymmetry": 0.04, "Vzz_axis": "at 23° to its shortest bond (to Pu)", "isotope": "79Br", "quadrupole_coupling_size_MHz": 70.8, "highest_NQR_line_MHz": 35.4}}}, "ground_state": {"method": "r²SCAN+rVV10", "program": "dft", "energy_above_hull_meV_per_atom": 54, "magnetic_order": "antiferromagnetic", "kind_of_order_is_decided_in_this_method": false}, "notes_on_the_results": {"notes": ["In 10²¹ V/m², Vzz comes out as −12.7 (asymmetry 0.00) at Pu. That isn't given as a value, since the f shell may be partly filled, and this calculation can't be relied on for which of its orbitals are filled.", "Among the atoms of Br, Vzz lies along 3 different directions.", "By Löwdin's projections, Br's p orbital along the axis of Vzz holds 1.69 electrons, and the two across it 1.78 each on average. These counts move charge from anions to cations, so they compare only between sites with like neighbours, and to about 0.03 electron. In our tests an imbalance of under 0.2 electron followed the gradient poorly.", "The remaining notes are on the crystal's structure and ground state.", "The crystal lies 54 meV per atom above another structure of this formula, one from Alexandria in space group P2_1/c.", "The ground state's moments on plutonium are the spins alone, without the orbital moments that spin–orbit coupling brings. The real moments on plutonium, and their order, may be quite different, or they may vanish.", "The magnetic order is undecided, since the lowest states are too close to rank with confidence.", "The gap depends on the order: in r²SCAN+rVV10 and on the same k-points, another state, with a net moment of 4.0 μB per formula unit, has a gap that is 0.12 eV narrower."]}, "run_times": {"this_property": ["r²SCAN+rVV10 single point with electric field gradients (18 atoms, 96 k-points, spin-polarised): 57 s on 16 vCPUs (Intel Xeon).", "r²SCAN+rVV10 single point (18 atoms, 96 k-points, spin-polarised): 70 s on 16 vCPUs (AMD EPYC).", "Together these used 34 vCPU-minutes."]}}